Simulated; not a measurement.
{"formula": "K2Na2Gd4Nb2O13", "space_group": "C2/c", "property": "Bader charges", "method": {"name": "r²SCAN, with Bader's analysis of the density", "program": "our DFT code", "known_error": "In our tests on over 100 crystals, our DFT code's and VASP's mean charges of an element differed by 0.01 e in the median, and by about 0.3 e at most, in perchlorates, where our DFT code's match a calculation with all the electrons."}, "notes": ["Sites are numbered by element in the order of the structure's list, and are given only where an element's atoms differ by 0.05 e or more.", "A Bader charge is not an oxidation state: in a salt it's usually smaller, and in an alloy it also counts how the atoms share the space.", "Our own script averages the atoms' charges, and gives any maximum of the density on a bond between two like atoms of a non-metal or metalloid to those atoms.", "The remaining notes are on the crystal's structure and ground state.", "In a wide-gap oxide of Ti, V, Nb, Ta, Mo or W, the gap in r²SCAN is typically 0 to 15% below the measured edge of absorption, by our tests.", "r²SCAN can choose the wrong magnetic order, or give one to a crystal that really has none."], "caution": "The crystal's structure or ground state is in some doubt; see the notes after the results.", "structure": {"cell": {"a": 24.022, "b": 5.632, "c": 11.151, "beta": 116.38}, "sites": [["K", "8f", 0.2492, 0.0543, 0.1329], ["Na", "8f", 0.1587, 0.4612, 0.5225], ["Gd", "8f", 0.0623, 0.4632, 0.6717], ["Gd", "8f", 0.0626, 0.0463, 0.9496], ["Nb", "8f", 0.1506, 0.0348, 0.2824], ["O", "4e", 0, 0.7424, 0.25], ["O", "8f", 0.0009, 0.2513, 0.4764], ["O", "8f", 0.0999, 0.2311, 0.3396], ["O", "8f", 0.1298, 0.1905, 0.6373], ["O", "8f", 0.1314, 0.2754, 0.1395], ["O", "8f", 0.1345, 0.2265, 0.877], ["O", "8f", 0.2353, 0.0653, 0.376]], "relaxed_in": "r²SCAN", "starting_structure": "a measured one from the Crystallography Open Database"}, "values": {"mean_charges_e": {"K": 0.84, "Na": 0.87, "Gd": 2.16, "Nb": 2.7, "O": -1.34}, "charges_of_unlike_sites_e": {"O1": -1.43, "O2": -1.4, "O3": -1.34, "O4": -1.32, "O5": -1.35, "O6": -1.34, "O7": -1.26}, "mean_basin_volumes_Å3": {"K": 19.1, "Na": 8.0, "Gd": 14.8, "Nb": 10.2, "O": 15.7}}, "ground_state": {"method": "r²SCAN", "program": "our DFT code", "energy_above_hull_meV_per_atom": 0, "magnetic_order": "antiferromagnetic", "kind_of_order_is_decided_in_this_method": false}, "notes_on_the_results": {"notes": ["The remaining notes are on the crystal's structure and ground state.", "The magnetic order is undecided, since the lowest states are too close to rank with confidence."]}, "run_times": {"this_property": ["Our DFT code, r²SCAN single point with Bader charges (46 atoms, 64 k-points, spin-polarised): 3.2 min on 16 vCPUs (AMD EPYC)."]}}